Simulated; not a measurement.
{"formula": "Y6Pt2S", "space_group": "P2_1/c", "property": "orbital make-up of the electronic states", "method": {"name": "r²SCAN, with Löwdin's projections of the states", "program": "our DFT code", "known_error": "In our tests on 61 crystals, our DFT code and VASP agreed within 0.05 eV on a centre and 1 point on a share nine times in ten, but another choice of orbitals often changes a share by 10 to 60% of itself, and typically moves a centre by 0.1 eV, or by 0.3 for an early metal's d and 0.7 for a metal's p."}, "notes": ["Our DFT code projects the states on free atoms' orbitals, made orthogonal by Löwdin's method, and our own script averages over energy, so counts and shares are approximate.", "A shell's centre is the mean energy of the middle 80% of its filled states, over all its element's atoms, and its marks are the means around their 10% and 90% points. Its count includes its share of the bonds, so a formally empty shell has one too.", "Energies are from the Fermi level, and states are counted down to −12 eV, or −17 for Y 4d and S 3p. A shell may have gaps between its marks, so its centre is a mean and needn't be a level. Weight in a distant band can pull a mark far out, and the centre too.", "Densities of states are of both spins, and are converged to about 5%, except beside narrow peaks and in dips. Those at the Fermi level are averaged over about 0.1 eV, so beside a steep edge they take in its tail.", "The rest of the states lies in shells that aren't named, such as most elements' outer s, or in no orbital, as between the atoms. Most metals' empty p shells aren't projected on, so their neighbours' counts and shares take in part of that weight.", "The d shell of Y is wide enough to take in part of the neighbours' states, so its weight in the filled states and at the Fermi level can be too high.", "These states are calculated without spin–orbit coupling, which would split Pt 5d."], "caution": "The crystal's structure or ground state is in some doubt; see the notes after the results.", "structure": {"cell": {"a": 6.564, "b": 7.2, "c": 11.692, "beta": 120.64}, "sites": [["Y", "4e", 0.1041, 0.0434, 0.2547], ["Y", "4e", 0.2492, 0.6689, 0.0725], ["Y", "4e", 0.4022, 0.186, 0.0686], ["Pt", "4e", 0.3212, 0.1136, 0.7683], ["S", "2a", 0, 0, 0]], "relaxed_in": "r²SCAN", "starting_structure": "a calculated one from the Alexandria database"}, "values": {"filled_shells": {"Y 4d": {"electrons_per_atom": 2.0, "centre_eV": -1.88, "lower_mark_eV": -4.8, "upper_mark_eV": -0.2}, "Pt 5d": {"electrons_per_atom": 9.0, "centre_eV": -3.55, "lower_mark_eV": -3.9, "upper_mark_eV": -3.2}, "S 3p": {"electrons_per_atom": 4.6, "centre_eV": -5.06, "lower_mark_eV": -5.6, "upper_mark_eV": -3.2}}, "states_at_the_fermi_level_per_eV_per_atom": 0.82, "mean_states_per_eV_per_atom_in_ranges_from_the_fermi_level": {"−1.5 to 0 eV": 0.71, "−0.3 to 0 eV": 0.91, "0 to 0.3 eV": 0.78, "0 to 1.5 eV": 0.85}, "shares_at_the_fermi_level_percent": {"Y 4d": 77, "Pt 5d": 4, "S 3p": 1, "the rest": 18}, "states_at_the_fermi_level_per_eV_per_atom_of_its_element": {"Y 4d": 0.95, "Pt 5d": 0.16, "S 3p": 0.048}}, "ground_state": {"method": "r²SCAN", "program": "our DFT code", "energy_above_hull_meV_per_atom": 34, "magnetic_order": "ferromagnetic"}, "notes_on_the_results": {"notes": ["Within 1.5 eV of the Fermi level the density of states, per eV and atom and averaged over about 0.1 eV, is highest (1.02) at +1.30 eV. Within 1.5 eV of the Fermi level it is lowest (0.41) at the lower end of that range.", "The remaining notes are on the crystal's structure and ground state.", "DFT often gives a metal weak moments that the real one lacks, so this one's may not be real."]}, "run_times": {"this_property": ["Our DFT code, r²SCAN single point with density of states (18 atoms, 120 k-points, 630-point k-mesh for the density of states, spin-polarised): 2.7 min on 16 vCPUs (AMD EPYC)."]}}